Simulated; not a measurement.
{"formula": "TlI", "space_group": "Cmcm", "property": "phonon spectrum", "method": {"name": "harmonic phonons by finite displacements in r²SCAN+rVV10", "program": "The DFT code for the forces and phonopy 4.13 for the interpolation, with our own scripts for the force constants and sums", "known_error": "In our tests of r²SCAN on insulators without moments, the highest optical frequency at Γ, without any longitudinal shift, was typically 1.3% from the measured one (91 crystals) and the entropy at 298 K 1.2% (62), with nine in ten within about 6 and 4%, but one soft polar mode was 30% too low."}, "notes": ["The force constants are from frozen waves at 6 distinct wavevectors, on a superlattice that is at least 9 Å across.", "The LO–TO splitting is from Born charges and ε∞ found by perturbation theory with r²SCAN.", "The optical frequencies at Γ are without the shift of the longitudinal modes.", "On a superlattice under 10 Å across the displacements may be off by 5% or more, since it has few of the long waves on which they rest.", "The sums over the modes are given whether or not the crystal survives to each temperature, and leave out anharmonicity and thermal expansion.", "An instability between the calculated wavevectors could be missed, as could a weak one to a uniform strain.", "The Debye temperature is that of a Debye spectrum with the same mean frequency, and can lie far from the usual one, which rests on the sound waves.", "The dispersion's lines are in the reciprocal axes of the conventional cell, and run from Γ up to the wave that doubles the primitive cell. A point with * is interpolated, which is least sure for the lowest branches, and can make a real mode imaginary. At ζ = 0 the longitudinal modes have their shift for that direction. On a superlattice under 10 Å across, a low mode with * can be off by half or more, as one was in our test of HfVGe.", "Wavevectors q are in the reciprocal axes of the conventional cell. After ≡ comes the shortest equivalent one.", "The vibrations are calculated without spin–orbit coupling, which can shift them with such heavy atoms.", "The remaining notes are on the crystal's structure and ground state.", "Without spin–orbit coupling, the gap in r²SCAN+rVV10 of a halide of Tl or Pb is typically about 10% too narrow.", "With spin–orbit coupling a gap in r²SCAN+rVV10 is usually too narrow, so it needn't be nearer the real one than the gap without."], "structure": {"cell": {"a": 4.598, "b": 12.843, "c": 5.174}, "sites": [["Tl", "4c", 0, 0.1041, 0.25], ["I", "4c", 0, 0.3625, 0.25]], "relaxed_in": "r²SCAN+rVV10", "starting_structure": "a measured one from the Crystallography Open Database"}, "values": {"has_imaginary_modes": false, "highest_frequency_cm-1": 95, "optical_frequencies_at_gamma_cm-1": [24, 30, 39, 51, 53, 54, 61, 66, 73], "highest_longitudinal_frequency_at_gamma_cm-1": 95, "frequencies_at_zone_boundary_cm-1": {"q = (1, 0, 0) ≡ (0, 1, 0)": [18, 19, 20, 23, 42, 50, 54, 57, 59, 60, 71, 89], "q = (1/2, 1/2, 1/2)": [23, 23, 27, 27, 35, 35, 54, 54, 64, 64, 71, 71], "q = (1/2, 1/2, 0)": [25, 33, 34, 44, 48, 59, 63, 66, 68, 71, 74, 82], "q = (1, 0, 1/2) ≡ (0, 1, 1/2)": [28, 28, 32, 32, 60, 60, 62, 62, 63, 63, 84, 84], "q = (0, 0, 1/2)": [28, 28, 32, 32, 51, 51, 63, 63, 66, 66, 78, 78]}, "dispersion_cm-1": {"(ζ, 0, 0)": {"ζ = 0": [0, 0, 0, 24, 30, 39, 51, 54, 61, 66, 73, 92], "ζ = 1/4*": [15, 26, 32, 36, 39, 44, 56, 57, 68, 69, 72, 89], "ζ = 1/2*": [21, 34, 39, 44, 48, 59, 60, 67, 69, 71, 74, 82], "ζ = 3/4*": [24, 29, 36, 37, 43, 46, 61, 63, 64, 64, 74, 85], "ζ = 1": [18, 19, 20, 23, 42, 50, 54, 57, 59, 60, 71, 89]}, "(0, ζ, 0)": {"ζ = 0": [0, 0, 0, 24, 30, 39, 51, 53, 61, 66, 73, 93], "ζ = 1/4*": [5, 6, 15, 23, 29, 41, 52, 53, 61, 65, 73, 93], "ζ = 1/2*": [10, 12, 22, 28, 28, 45, 53, 54, 60, 64, 72, 91], "ζ = 3/4*": [15, 17, 21, 25, 38, 48, 53, 56, 58, 62, 71, 89], "ζ = 1": [18, 19, 20, 23, 42, 50, 54, 57, 59, 60, 71, 89]}, "(0, 0, ζ)": {"ζ = 0": [0, 0, 0, 24, 30, 39, 53, 54, 61, 66, 73, 95], "ζ = 1/8*": [8, 13, 17, 25, 33, 39, 54, 55, 62, 67, 73, 94], "ζ = 1/4*": [16, 24, 29, 31, 39, 41, 56, 60, 63, 68, 71, 90], "ζ = 3/8*": [23, 30, 31, 31, 47, 48, 60, 64, 65, 68, 71, 85], "ζ = 1/2": [28, 28, 32, 32, 51, 51, 63, 63, 66, 66, 78, 78]}}, "density_of_states": {"bin_width_cm-1": 5, "percent_of_modes": [0, 0, 0, 1, 8, 10, 11, 5, 5, 5, 4, 11, 12, 9, 9, 3, 2, 2, 1]}, "mean_frequency_cm-1": 51, "mean_frequency_by_element_cm-1": {"Tl": 40, "I": 61}, "debye_temperature_of_the_mean_frequency_K": 97, "widest_gap_cm-1": 0, "zero_point_energy_meV_per_atom": 9.4, "vibrational_free_energy_meV_per_atom": {"50 K": 5, "100 K": -10, "200 K": -56, "298 K": -115, "600 K": -340, "1000 K": -699}, "vibrational_entropy_J_per_K_mol_atoms": {"50 K": 20.0, "100 K": 35.6, "200 K": 52.4, "298 K": 62.3, "600 K": 79.7, "1000 K": 92.4}, "isochoric_heat_capacity_J_per_K_mol_atoms": {"50 K": 20.7, "100 K": 23.7, "200 K": 24.6, "298 K": 24.8, "600 K": 24.9, "1000 K": 24.9}, "isochoric_specific_heat_at_298_K_J_per_g_K": 0.15, "mean_on_site_force_constant_N_per_m": {"Tl": 23, "I": 30}, "rms_displacement_along_one_axis_at_298_K_Å": {"Tl": 0.185, "I": 0.156}, "rms_displacement_along_one_axis_at_0_K_Å": {"Tl": 0.049, "I": 0.05}, "rms_displacement_by_axis_at_298_K_Å": {"Tl": {"a": 0.189, "b": 0.19, "c": 0.176}, "I": {"a": 0.151, "b": 0.164, "c": 0.152}}}, "measured": ["The measured standard entropy is 63.8 J/(K·mol of atoms), at 298 K (quoted by the CRC Handbook of Chemistry and Physics, 2000).", "A measured entropy includes any share of the spins and of the conduction electrons, and what expansion adds, which a value at a fixed volume leaves out.", "Measured: Debye temperature 103 K (polycrystal, calorimetric, specific heat at 1.7-20 K).", "Measured: heat capacity 52.51 J/(mol K) (298 K).", "Measured: heat capacity 52 J/(mol K), or 26 J/(K·mol of atoms) (298 K).", "Measured: heat capacity 52 J/(mol K) (298 K).", "Measured: standard entropy 127.7 J/(mol K) (rhomb, 298 K).", "Measured: standard entropy 128 J/(mol K) (298.15 K, evaluated compilation)."], "ground_state": {"method": "r²SCAN+rVV10", "program": "dft", "energy_above_hull_meV_per_atom": 0, "magnetic_order": "none"}, "notes_on_the_results": {"notes": ["The zone's boundary is listed only where a wave doubles the cell. The softest mode there has 75% of its kinetic energy on Tl and 25% on I, and moves the atoms mostly along a. Tl moves furthest.", "The spectrum has no gap wider than 6 cm⁻¹."]}, "run_times": {"this_property": ["r²SCAN+rVV10 single point, 7 runs (4 atoms, 192 k-points): 22 to 42 s each on 4 vCPUs (Intel Xeon), summing to 4.0 min.", "r²SCAN+rVV10 single point, 14 runs (8 atoms, 96 k-points): 6 to 18 s each on 16 vCPUs, summing to 2.7 min.", "r²SCAN DFPT permittivity and Born charges with their ground state (4 atoms, 120 k-points, further k-points of its own for the field's response): 1.8 min on 4 vCPUs (Intel Xeon).", "phonopy, phonon spectrum and thermal properties from given force constants (4 atoms): 2 s on 4 vCPUs (AMD EPYC).", "phonopy, phonon density of states from given force constants (4 atoms): 2 s on 4 vCPUs (AMD EPYC).", "phonopy, phonon dispersion from given force constants (4 atoms): 2 s on 4 vCPUs (AMD EPYC).", "Together these used 66 vCPU-minutes."]}}